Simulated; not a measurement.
{"formula": "Mg(OH)2", "space_group": "P-3m1", "property": "the phonon spectrum, its stability, and the vibrational entropy and zero-point energy", "method": {"name": "harmonic phonons, starting from the crystal as relaxed in r²SCAN+rVV10", "program": "dft", "settings": {"functional": "r2SCAN"}, "run_in": "r²SCAN+rVV10", "as_run": ["Harmonic phonons with r²SCAN+rVV10, by frozen waves at 14 distinct wavevectors, interpolated by phonopy from a superlattice that is at least 14 Å across. The LO–TO splitting is from Born charges and ε∞ found by perturbation theory with r²SCAN."], "by_quantity": ["highest phonon at Γ without LO–TO splitting: r²SCAN+rVV10, harmonic"], "in_general": "Force constants come from frozen waves, after relaxing the crystal again if the functional is another, and the LO–TO splitting from Born charges. Anharmonicity is left out, so a structure that heat keeps stable can have imaginary modes. Soft modes depend strongly on the cell, and therefore on the functional. Nine in ten simple crystals' entropies lie within 6% of measured ones (76 tests; CRC Handbook; Robie and Hemingway, 1995). The DFT code gives the forces and Born charges. Our own scripts find the force constants and frequencies at the calculated wavevectors. phonopy interpolates between them, and the scripts sum over its modes."}, "notes": ["Harmonic phonons with r²SCAN+rVV10, by frozen waves at 14 distinct wavevectors, interpolated by phonopy from a superlattice that is at least 14 Å across. The LO–TO splitting is from Born charges and ε∞ found by perturbation theory with r²SCAN.", "Dispersion: every mode's frequency in cm⁻¹ along three lines from Γ, in the reciprocal axes of the conventional cell, up to the wave that doubles the primitive cell. A point with * is interpolated. At ζ = 0 the modes have the field of a long wave along that line."], "caution": "Some of these results are doubtful; see the notes after them.", "values": {"has_no_imaginary_phonon_by_r²SCAN+rVV10": false, "lowest_optical_phonon_at_Γ_(negative_if_imaginary)_by_r²SCAN+rVV10_in_cm⁻¹": 292, "highest_phonon_at_Γ_without_the_LO_shift_by_r²SCAN+rVV10_in_cm⁻¹": 3824, "lowest_phonon_among_the_waves_that_double_the_cell_(negative_if_imaginary)_by_r²SCAN+rVV10_in_cm⁻¹": 83, "most_imaginary_phonon_(negative_or_0_if_there_is_none)_by_r²SCAN+rVV10_in_cm⁻¹": -144, "top_of_the_phonon_spectrum_by_r²SCAN+rVV10_in_cm⁻¹": 3844, "mean_phonon_frequency_by_r²SCAN+rVV10_in_cm⁻¹": null, "ratio_of_the_lowest_phonon_gap's_upper_edge_to_its_lower_(1_if_there_is_no_gap)_by_r²SCAN+rVV10": null, "zero-point_energy_by_r²SCAN+rVV10_in_meV_per_atom": null, "vibrational_entropy_at_298_K_by_r²SCAN+rVV10_in_J/(K·mol_of_atoms)": null, "harmonic_heat_capacity_at_298_K_by_r²SCAN+rVV10_in_J/(K·mol_of_atoms)": null}, "structure": {"cell": {"a": 3.134, "c": 4.612}, "sites": [["Mg", "1a", 0, 0, 0], ["O", "2d", "1/3", "2/3", 0.2249], ["H", "2d", "1/3", "2/3", 0.4333]], "relaxed_in": "r²SCAN+rVV10", "starting_structure": "a measured one from the Crystallography Open Database"}, "notes_on_the_results": {"notes": ["Stability: there are imaginary modes at 1 of the 14 wavevectors that were calculated. The lowest mode is 144i cm⁻¹ at K. It has 64% of its kinetic energy on H and 28% on Mg. H moves furthest. So the crystal would distort at 0 K, unless zero-point motion prevents it. Heat can make such a structure stable, which harmonic phonons can't show.", "At Γ the optical modes are at 292 (×2), 381 (×2), 410 (×2), 467, 490, 863 (×2), 3778 and 3824 cm⁻¹. That is without the field of a longitudinal wave, with which the highest is 3844 cm⁻¹. No mode elsewhere is higher.", "On the zone's boundary, where a wave doubles the cell, the lowest mode at each point is 83 cm⁻¹ at A, 210 cm⁻¹ at L and 211 cm⁻¹ at M.", "The following don't count as values, since they need every mode to be real. With every imaginary mode, which is 0.4% of all, taken as a real one of the same size, the sums over the zone give a mean frequency of 895 cm⁻¹, a zero-point energy of 166.4 meV per atom, and at 298 K an entropy of 12.3 and a heat capacity of 14.9 J/(K·mol of atoms). The lowest gap in the spectrum runs from 490 to 611 cm⁻¹.", "Along (ζ, 0, 0), ζ = 0: 0 (×3), 292 (×2), 381, 390, 410, 467, 490, 756, 863 (×2), 3778, 3824; ζ = 1/8*: 59, 75, 129, 295, 317, 379, 390, 401, 461, 473, 743, 876, 877, 3779, 3819; ζ = 1/4*: 124, 141, 244, 293, 335, 359, 390, 394, 443, 465, 708, 907, 910, 3781, 3809; ζ = 3/8*: 182, 188, 256, 316, 319, 364, 393, 398, 432, 469, 667, 937, 941, 3783, 3801; ζ = 1/2: 211, 216, 224, 312, 318, 365, 401, 419, 438, 458, 650, 947, 952, 3785, 3797.", "Along (ζ, ζ, 0), ζ = 0: as above; ζ = 1/6: 116, 181, 263, 301, 316, 355, 394, 418, 443, 454, 708, 863, 962, 3781, 3806; ζ = 1/4*: 74i, 267, 299, 316, 346, 367, 376, 423, 441, 444, 706, 831, 1022, 3785, 3797; ζ = 1/3: 144i, 314 (×2), 348, 357 (×2), 384, 406, 435 (×2), 762 (×2), 1046, 3790 (×2); ζ = 1/2: 211, 216, 224, 312, 318, 365, 401, 419, 438, 458, 650, 947, 952, 3785, 3797.", "Along (0, 0, ζ), ζ = 0: 0 (×3), 292 (×2), 381 (×2), 410 (×2), 467, 616, 863 (×2), 3778, 3844; ζ = 1/8*: 32 (×2), 51, 290 (×2), 381 (×2), 417 (×2), 466, 615, 860 (×2), 3779, 3844; ζ = 1/4*: 58 (×2), 94, 285 (×2), 382 (×2), 433 (×2), 462, 613, 853 (×2), 3780, 3842; ζ = 3/8*: 76 (×2), 124, 279 (×2), 385 (×2), 444 (×2), 458, 612, 847 (×2), 3781, 3841; ζ = 1/2: 83 (×2), 135, 277 (×2), 386 (×2), 448 (×2), 456, 611, 845 (×2), 3781, 3841."], "on_the_method": {"caveats": ["Stability: there are imaginary modes at 1 of the 14 wavevectors that were calculated.", "The following don't count as values, since they need every mode to be real. With every imaginary mode, which is 0.4% of all, taken as a real one of the same size, the sums over the zone give a mean frequency of 895 cm⁻¹, a zero-point energy of 166.4 meV per atom, and at 298 K an entropy of 12.3 and a heat capacity of 14.9 J/(K·mol of atoms)."]}}, "run_times": {"this_calculation": ["r²SCAN+rVV10 single point, 37 runs: from 6 s (5 atoms, 288 k-points) to 1.9 min (15 atoms, 96 k-points) on 4 vCPUs (Intel Xeon), summing to 28 min.", "r²SCAN+rVV10 single point, 42 runs (30 atoms, 48 k-points): 26 s to 3.5 min each on 16 vCPUs (Intel Xeon), summing to 44 min.", "r²SCAN DFPT permittivity and Born charges with their ground state (5 atoms, 288 k-points): 9 s on 4 vCPUs (Intel Xeon).", "phonopy, phonon spectrum and thermal properties from given force constants (5 atoms): 3 s on 4 vCPUs (Intel Xeon).", "phonopy, phonon dispersion from given force constants (5 atoms): 2 s on 4 vCPUs (Intel Xeon).", "Together these used 14 vCPU-hours."]}}